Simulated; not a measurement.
{"formula": "BaTi5O11", "space_group": "P2_1/c", "property": "Seebeck coefficient against doping and temperature", "of": {"carriers": "electrons"}, "method": {"name": "Boltzmann equation at a constant relaxation time, on r²SCAN's bands with spin–orbit coupling", "program": "The DFT code and BoltzTraP2 26.3.1", "known_error": "In our only tests with gaps over 1 eV in r²SCAN, on three oxides and TiCoSb, whose gaps reach 2.2 eV, it fell short of all 14 measured coefficients, typically by a third. Our checks add no k-points between the lines that a note describes, so a value can occasionally be off by several times what they show, above all where many bands cross near an edge, as in a supercell."}, "notes": ["Each mass is that of one parabolic band with as many electrons and the same conductivity or Seebeck coefficient.", "The values without an axis are for grains of all orientations side by side. In so low a symmetry the axes are the conductivity's principal ones, which are found anew at each doping and temperature.", "While one sign of carrier conducts, the coefficient depends on how the relaxation time changes with energy, and not on its length. The second set of values has scattering in proportion to the density of states, which in doped crystals missed measurements by more, nearly always falling short, and sometimes had the wrong sign.", "The highest power factor is sought among the dopings of 10¹⁷ to 10²¹ per cm³ that give the coefficient the carriers' own sign, and leave the Fermi level within 0.5 eV of the gap.", "Doping only moves the Fermi level in the static crystal's bands, which is crude at 10²¹ per cm³. Phonon drag and polarons are left out, and whether the crystal can be so doped or so heated isn't calculated.", "The remaining notes are on the crystal's structure and ground state.", "In a wide-gap oxide of Ti, V, Nb, Ta, Mo or W, the gap in r²SCAN is typically 0 to 15% below the measured edge of absorption, by our tests."], "structure": {"cell": {"a": 7.545, "b": 14.091, "c": 9.939, "beta": 130.28}, "sites": [["Ba", "4e", 0.0344, 0.0823, 0.2346], ["Ti", "4e", 0.0239, 0.661, 0.6559], ["Ti", "4e", 0.2395, 0.1758, 0.6894], ["Ti", "4e", 0.295, 0.6611, 0.0512], ["Ti", "4e", 0.4764, 0.5095, 0.7314], ["Ti", "4e", 0.4906, 0.1743, 0.07], ["O", "4e", 0.0195, 0.6037, 0.84], ["O", "4e", 0.0123, 0.7477, 0.0063], ["O", "4e", 0.2114, 0.5716, 0.6713], ["O", "4e", 0.2346, 0.2394, 0.8709], ["O", "4e", 0.2474, 0.0871, 0.0254], ["O", "4e", 0.2666, 0.7412, 0.8749], ["O", "4e", 0.2809, 0.0833, 0.5835], ["O", "4e", 0.2991, 0.5909, 0.2281], ["O", "4e", 0.4799, 0.2412, 0.2428], ["O", "4e", 0.4988, 0.0979, 0.9119], ["O", "4e", 0.5063, 0.5745, 0.1065]], "relaxed_in": "r²SCAN", "starting_structure": "a measured one from the Crystallography Open Database"}, "values": {"net_doping_per_cm3": [1e+18, 1e+19, 1e+20, 1e+21], "seebeck_coefficient_microvolt_per_K": {"300 K": [-628, -430, -239, -79], "600 K": [-721, -522, -326, -140], "900 K": [-772, -574, -376, -183]}, "seebeck_coefficient_with_scattering_by_density_of_states_microvolt_per_K": {"300 K": [-561, -364, -174, -19], "600 K": [-657, -459, -262, -75], "900 K": [-714, -516, -318, -124]}, "seebeck_coefficient_by_axis_microvolt_per_K": {"best conducting": {"300 K": [-630, -433, -241, -83], "600 K": [-722, -524, -327, -140], "900 K": [-770, -571, -373, -179]}, "second": {"300 K": [null, null, null, null], "600 K": [null, null, null, null], "900 K": [null, null, null, null]}, "third": {"300 K": [-619, -422, -233, -90], "600 K": [-734, -536, -341, -163], "900 K": [-795, -597, -400, -210]}}, "conductivity_over_relaxation_time_1e18_per_ohm_m_s": {"300 K": [0.0086, 0.085, 0.82, 5.8], "600 K": [0.005, 0.05, 0.48, 3.7], "900 K": [0.0031, 0.03, 0.3, 2.5]}, "conductivity_over_relaxation_time_by_axis_1e18_per_ohm_m_s": {"best conducting": {"300 K": [0.013, 0.12, 1.2, 8.7], "600 K": [0.0074, 0.074, 0.72, 5.6], "900 K": [0.0045, 0.045, 0.44, 3.8]}, "second": {"300 K": [null, null, null, null], "600 K": [null, null, null, null], "900 K": [null, null, null, null]}, "third": {"300 K": [0.0045, 0.045, 0.42, 2.9], "600 K": [0.0027, 0.027, 0.26, 2.1], "900 K": [0.0018, 0.018, 0.18, 1.6]}}, "fermi_level_above_the_conduction_band_bottom_eV": {"300 K": [-0.13, -0.07, 0.0, 0.09], "600 K": [-0.32, -0.21, -0.08, 0.05], "900 K": [-0.55, -0.38, -0.2, -0.01]}, "conductivity_mass_in_electron_masses": {"300 K": [3.3, 3.3, 3.4, 4.9], "600 K": [5.7, 5.7, 5.8, 7.5], "900 K": [9.2, 9.2, 9.4, 11]}, "seebeck_mass_in_electron_masses": {"300 K": [2.8, 2.8, 2.9, 2.8], "600 K": [2.9, 2.9, 2.9, 2.8], "900 K": [2.9, 2.9, 2.9, 2.8]}, "highest_power_factor_over_relaxation_time_1e10_W_per_m_K2_s": {"300 K": 5.5, "600 K": 8.0, "900 K": 8.5}, "doping_at_that_power_factor_per_cm3": {"300 K": 3e+20, "600 K": 6e+20, "900 K": 9e+20}, "seebeck_coefficient_at_that_power_factor_microvolt_per_K": {"300 K": -161, "600 K": -184, "900 K": -192}, "gap_of_these_bands_eV": 3.13}, "ground_state": {"method": "r²SCAN", "program": "dft", "energy_above_hull_meV_per_atom": 1, "magnetic_order": "none"}, "notes_on_the_results": {"notes": ["The bands have a gap of 3.13 eV, against a gap of 3.14 eV without spin–orbit coupling.", "The sums count the calculated bands' states within 1.2 eV of the band edges, with BoltzTraP2's limit on the Fermi function's argument (fd._FD_XMAX) set to 60. For the second set, our script finds the mean squared velocity at each energy in bins of 0.005 meV, on up to eight randomly shifted k-meshes.", "BoltzTraP2 interpolated the bands from 351 k-points that symmetry leaves distinct, and misses further points near the edges by about 1 meV. The crystal's lattice planes lie up to 14.1 Å apart, so each k-point near a band edge was put on a line of 16 across the zone, at right angles to those planes. As a check, the sums were repeated with lines of half as many, and with a Fourier series that is smoother from one line to the next, each time with other random shifts. That changes the given tables of Seebeck coefficients and conductivities by 4% or less, with a coefficient's size taken as at least 86 μV/K and at most 500. Any that it changes by over 5%, or doesn't give, is null, as is an axis's coefficient wherever its conductivity is. So is any mass or power factor that rests on one, or itself changes by over 10%, or whose best doping isn't settled."]}, "run_times": {"this_property": ["r²SCAN+SOC single point with band energies, 4 runs (68 atoms, 12 k-points): from 77 s (bands at 5 k-points) to 2.9 min (bands at 36 k-points) on 16 vCPUs (AMD EPYC), summing to 9.4 min.", "r²SCAN+SOC single point with band energies, 4 runs (68 atoms, 12 k-points, bands at 71 k-points): 6.0 to 20 min each on 16 vCPUs (Intel Xeon), summing to 47 min.", "BoltzTraP2, band interpolation and Boltzmann transport, 3 runs (68 atoms, 74 bands): from 42 s (193 irreducible k-points) to 55 s (351 irreducible k-points) on 4 vCPUs (AMD EPYC), summing to 2.4 min.", "Together these used 15 vCPU-hours."]}}